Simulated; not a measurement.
{"formula": "CsInAl2Br8", "space_group": "R-3", "property": "relaxed structure and formation energy", "method": {"name": "r²SCAN+rVV10", "program": "dft"}, "notes": ["A learned potential took the relaxation's first steps, and DFT finished it. No distortion of lower symmetry was looked for, except any that an order of spins or orbitals brings, so the crystal may be unstable against one.", "The hull is built from a list of measured and predicted phases of these elements, in the same method. Most of those were relaxed by a learned potential and then loosely by DFT, which in a few left the potential's cell as it was.", "A label such as Br1 counts that element's sites, in the structure's order.", "The formation energy is relative to bcc Cs, fcc In, fcc Al and solid Br₂.", "Our list of phases has no other structure of this formula, so none was compared.", "The gap of a halide in r²SCAN+rVV10 is typically 25 to 35% too narrow, by our tests."], "structure": {"cell": {"a": 7.019, "c": 29.383}, "sites": [["Cs", "3a", 0, 0, 0], ["In", "3b", 0, 0, 0.5], ["Al", "6c", 0, 0, 0.2563], ["Br", "6c", 0, 0, 0.3347], ["Br", "18f", -0.0009, 0.3878, 0.437]], "relaxed_in": "r²SCAN+rVV10", "before_relaxation": {"source": "a calculated one from the Alexandria database", "space_group": "R-3", "cell": {"a": 7.24, "c": 31.455}, "sites": [["Cs", "3a", 0, 0, 0], ["In", "3b", 0, 0, 0.5], ["Al", "6c", 0, 0, 0.2545], ["Br", "6c", 0, 0, 0.3283], ["Br", "18f", 0.0092, 0.3859, 0.4365]]}}, "values": {"formation_energy_eV_per_atom": -1.368, "energy_above_hull_meV_per_atom": 8, "cohesive_energy_eV_per_atom": 3.27, "band_gap_eV": 3.89, "gap_is_direct": false, "least_direct_gap_eV": 3.94, "density_g_per_cm3": 3.74, "volume_Å3_per_atom": 34.82, "magnetic_order": "none", "dimensions_of_bonding": 3, "is_polar": false, "nearest_neighbours_Å": {"Al–Br": 2.3, "In–Br": 3.3, "Cs–Br": 3.74}, "neighbours": {"Cs": "12 Br (6 at 3.74 and 6 at 4.05 Å) [CsBr₁₂ cuboctahedron]", "In": "6 Br at 3.30 Å [InBr₆ octahedron]", "Al": "4 Br (1 at 2.30 and 3 at 2.31 Å) [AlBr₄ tetrahedron]", "Br1": "1 Al at 2.30 Å and 3 Cs at 4.05 Å", "Br2": "1 Al at 2.31 Å, 1 In at 3.30 Å (Al–Br–In 118°) and 1 Cs at 3.74 Å"}, "lowest_mixture_of_other_formulas": [{"formula": "InAlBr4", "space_group": "P2/c", "share_of_atoms": 0.5, "formation_energy_eV_per_atom": -1.118, "structure_is_from": "the Materials Project"}, {"formula": "CsAlBr4", "space_group": "P2_12_12_1", "share_of_atoms": 0.5, "formation_energy_eV_per_atom": -1.634, "structure_is_by_analogy": true}], "energy_above_that_mixture_meV_per_atom": 8}, "notes_on_the_results": {"notes": ["Through its 6 Br, In shares corners with 6 Al. Through its 4 Br, Al shares corners with 3 In. That count leaves out Cs.", "The CsAlBr₄ in the mixture lies 5 meV per atom below a measured form, which is in space group Pnma (COD 1557179).", "No moments survive from a start with parallel spins.", "The band gap is indirect, from a point near k = (0.14, 0.14, 0.25) to the zone-boundary point k = (0, 0, 1.5). The least direct gap lies at the zone-boundary point k = (0, 0, 1.5). Here k is in the reciprocal axes of the conventional cell."], "on_the_method": {"known_error": "On compounds with a large volume per atom in our tests, it missed measured formation enthalpies by 0.06 eV per atom and volumes by 1.7% on average. Its competing phases and elements may have used any of our builds. Put on one zero, their energies agreed within 0.13 meV per atom in nine of ten, but about one magnetic run in fifty ended in another state."}}, "run_times": {"relaxation_and_ground_state": ["The learned potential PET-MAD, first guess at the structure, which DFT may not use (12 atoms): 10 s on 4 vCPUs (AMD EPYC).", "r²SCAN+rVV10 single point (12 atoms, 25 k-points, spin-polarised): 14 s on 4 vCPUs (Intel Xeon).", "r²SCAN+rVV10 relaxation, 2 runs (12 atoms): 12 s (25 k-points, 7 steps) and 16 s (81 k-points, 2 steps) on 16 vCPUs (Intel Xeon).", "r²SCAN+rVV10 single point with band energies (12 atoms, 25 k-points, bands at 52 k-points): 19 s on 16 vCPUs (Intel Xeon).", "r²SCAN+rVV10 single point with band energies (12 atoms, 25 k-points, bands at 18 k-points): 15 s on 4 vCPUs (Intel Xeon).", "Together these used 15 vCPU-minutes."]}}